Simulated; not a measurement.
{"formula": "CaSn5Te6", "space_group": "C2/m", "property": "relaxed structure and formation energy", "method": {"name": "r²SCAN+rVV10", "program": "our DFT code", "known_error": "On compounds with a large volume per atom in our tests, it missed measured formation enthalpies by 0.06 eV per atom and volumes by 1.7% on average. Its competing phases and elements may have used any of our builds. Put on one zero, their energies agreed within 0.13 meV per atom in nine of ten, but about one magnetic run in fifty ended in another state."}, "notes": ["A learned potential took the relaxation's first steps, and DFT finished it. No distortion of lower symmetry was looked for, except any that an order of spins or orbitals brings, so the crystal may be unstable against one.", "The values with spin–orbit coupling rest on a further run, with no atom moved. All the others leave it out. In our tests on six compounds, our DFT code and VASP differed by 0.01 eV per atom on average in the coupling's effect on the formation energy.", "The hull is built from a list of measured and predicted phases of these elements, in the same method. Most of those were relaxed by a learned potential and then loosely by DFT, which in a few left the potential's cell as it was.", "A label such as Sn1 counts that element's sites, in the structure's order.", "The formation energy is relative to fcc Ca, grey Sn and trigonal Te.", "Our list of phases has no other structure of this formula, so none was compared.", "Its two gaps alone don't show whether spin–orbit coupling has inverted the bands.", "Without spin–orbit coupling, a narrow gap in r²SCAN+rVV10 of a compound of Sb, Te, Hg or Tl can be too wide as well as too narrow.", "With spin–orbit coupling a gap in r²SCAN+rVV10 is usually too narrow, unless the bands are inverted, so it needn't be nearer the real one than the gap without."], "caution": "Some of these results are doubtful; see the notes after them.", "structure": {"cell": {"a": 7.772, "b": 13.464, "c": 7.777, "beta": 109.44}, "sites": [["Ca", "2a", 0, 0, 0], ["Sn", "2d", 0, 0.5, 0.5], ["Sn", "4g", 0, 0.3319, 0], ["Sn", "4h", 0, 0.1641, 0.5], ["Te", "4i", 0.2506, 0, 0.7516], ["Te", "8j", 0.2498, 0.1667, 0.2497]], "relaxed_in": "r²SCAN+rVV10", "before_relaxation": {"source": "a calculated one from the Alexandria database", "space_group": "C2/m", "cell": {"a": 7.854, "b": 13.6, "c": 7.856, "beta": 109.45}, "sites": [["Ca", "2a", 0, 0, 0], ["Sn", "2d", 0, 0.5, 0.5], ["Sn", "4g", 0, 0.3322, 0], ["Sn", "4h", 0, 0.1644, 0.5], ["Te", "4i", 0.2503, 0, 0.7515], ["Te", "8j", 0.2498, 0.1665, 0.2495]]}}, "values": {"formation_energy_eV_per_atom": -0.536, "energy_above_hull_meV_per_atom": 21, "cohesive_energy_eV_per_atom": 3.42, "band_gap_eV": 0.5, "gap_is_direct": true, "least_direct_gap_eV": 0.5, "density_g_per_cm3": 6.06, "volume_Å3_per_atom": 31.97, "magnetic_order": "none", "formation_energy_with_spin_orbit_eV_per_atom": -0.522, "band_gap_with_spin_orbit_eV": 0.33, "least_direct_gap_with_spin_orbit_eV": 0.33, "dimensions_of_bonding": 3, "is_polar": false, "nearest_neighbours_Å": {"Sn–Te": 3.16, "Ca–Te": 3.17}, "neighbours": {"Ca": "6 Te at 3.17 Å [CaTe₆ octahedron]", "Sn1": "6 Te at 3.18 Å [SnTe₆ octahedron]", "Sn2": "6 Te (2 at 3.16, 2 at 3.17 and 2 at 3.18 Å) [SnTe₆ octahedron]", "Sn3": "6 Te (2 at 3.16, 2 at 3.17 and 2 at 3.20 Å) [SnTe₆ octahedron]", "Te1": "5 Sn (2 at 3.16 and 3 at 3.18 Å) and 1 Ca at 3.17 Å", "Te2": "5 Sn at 3.16 to 3.20 Å and 1 Ca at 3.17 Å"}, "lowest_mixture_of_other_formulas": [{"formula": "SnTe", "space_group": "Fm-3m", "share_of_atoms": 0.833, "formation_energy_eV_per_atom": -0.283, "structure_is_from": "the Materials Project"}, {"formula": "CaTe", "space_group": "Fm-3m", "share_of_atoms": 0.167, "formation_energy_eV_per_atom": -1.927, "structure_is_from": "the Materials Project"}], "energy_above_that_mixture_meV_per_atom": 21}, "notes_on_the_results": {"notes": ["With a gap as narrow as this crystal's, r²SCAN+rVV10 can put the wrong valley lowest, as it does in Ge.", "Through its 6 Te, Ca shares edges with 12 Sn, and corners with 6 Sn. Through their 6 Te, Sn1 and Sn3 each share edges with 2 Ca and 10 Sn, and corners with 2 Ca and 4 Sn (Sn–Te–Sn 179 to 180°). Through its 6 Te, Sn2 shares edges with 3 Ca and 9 Sn, and corners with 6 Sn (Sn–Te–Sn 179 to 180°).", "The relaxed crystal is itself among the listed phases, one from Alexandria.", "No moments survive from a start with parallel spins.", "The band gap is direct, at the zone-boundary point k = (0, 1, 0). Here k is in the reciprocal axes of the conventional cell."]}, "run_times": {"relaxation_and_ground_state": ["The learned potential PET-MAD, first guess at the structure, which DFT may not use (12 atoms): 13 s on 4 vCPUs (Intel Xeon).", "Our DFT code, r²SCAN+rVV10 single point, 2 runs (12 atoms): 15 s (36 k-points) and 19 s (3×3×3 k-mesh, spin-polarised) on 4 vCPUs (AMD EPYC).", "Our DFT code, r²SCAN+rVV10 single point (12 atoms, 108 k-points): 9 s on 16 vCPUs (AMD EPYC).", "Our DFT code, r²SCAN+rVV10 relaxation (12 atoms, 60 k-points, 5 steps): 12 s on 16 vCPUs (AMD EPYC).", "Our DFT code, r²SCAN+rVV10 single point with band energies, 2 runs (12 atoms, 4×4×4 k-mesh): 14 s (bands at 35 k-points) and 18 s (bands at 95 k-points) on 16 vCPUs (AMD EPYC).", "Our DFT code, r²SCAN+rVV10+SOC single point with band energies, 2 runs (12 atoms, 36 k-points): 20 s (bands at 10 k-points) and 27 s (with a search for the band edges over many further k-points) on 16 vCPUs (AMD EPYC).", "Together these used 30 vCPU-minutes."]}}